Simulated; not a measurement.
{"molecule": "Te(NHMe)2", "what": "The cross section and rate for the ionisation of bis(methylamido)tellurium by electrons, with its polarisability, in the gas", "formula": "C2H8N2Te", "ligands": {"NHMe": "methylamido"}, "about": "Each species is calculated as one molecule in vacuum, in its lowest form found. Molecules are chosen to fill series, and some have never been made.", "series": ["The ions of M(NHMe)2, in the gas", "The ions of Te(NHMe)X, in the gas", "The ions of TeX2, in the gas", "The ions of TeH₂₋ₙ(NHMe)ₙ, in the gas", "The ions of TeMe₂₋ₙ(NHMe)ₙ, in the gas", "The ions of TeCl₂₋ₙ(NHMe)ₙ, in the gas", "The ions of Te(NHMe)₂₋ₙ(NEtMe)ₙ, in the gas"], "method": {"structure": "The lowest form found of the neutral, a singlet, from starts that the learned potential OrbMol-v2 proposed. It was relaxed in ωB97X-D3(BJ), in PySCF.", "cross_section": "The binary-encounter-Bethe (BEB) model of Kim and Rudd (Phys. Rev. A 50, 3954), a formula with no fitted constant, on the binding and kinetic energies of Hartree–Fock orbitals from PySCF 2.15.1. Those are in def2-TZVP. The level with the largest share (93%) of the orbital that ωB97X-D3(BJ)'s ion lacks is moved to ωB97M-V's vertical ionisation energy, as is any that lies above that, and the others keep Hartree–Fock's energies, which are often too deep. The rates depend strongly on those levels, so they're rougher than the peak. It's the total over all the ions that a collision gives, but leaves out excitation followed by autoionisation. Orbitals of like energies are listed together. Atoms beyond Ne have that basis uncontracted, and SBKJC core potentials, after Huo and Kim (Chem. Phys. Lett. 319, 576). Ionisation from those cores is left out.", "on_G₀W₀'s_levels": "The same sum, on ωB97X-D3(BJ)'s orbitals in that basis, with their binding energies from PySCF's G₀W₀ (density-fitted, by analytic continuation), and with no level moved. Each estimates a band of the photoelectron spectrum, without spin–orbit coupling, though beyond about 20 eV a real band often breaks up into satellites. Levels that DFT puts deeper than 40 eV only keep DFT's energies, and are marked so. A level's make-up is Löwdin's, in the free atoms' orbitals.", "dipole_and_polarisability": "ωB97M-V without its VV10 term, in PySCF, with all electrons in x2c-TZVPPall and diffuse functions. The polarisability is the electronic part alone, from the dipole in small static fields."}, "checks_against_measurements": ["On 13 measured peak cross sections of main-group molecules (etchants, CO2 and halides of Si, Ga, Ge and Sn), BEB on Hartree–Fock's levels is off by a mean of 1.54 Å² (20.6%), and it misses the limits that were set beforehand (20% in values, 50% in their differences, and 85% of those with the right sign). Its mean signed error is -9.8%, and its largest is 3.71 Å². Its differences between related molecules are 38% off, and 10 of the 11 that are clearly not zero have the right sign. On those 13, BEB on G₀W₀'s levels is off by 22.7%, and misses the limits too. On 7 more (alcohols, oxides of nitrogen and C2H2), which are too few to judge, the two are off by 12.5% and 20.6%, or 16.1% and 19.5% with a rough value for SiMe4.", "The rates, and the cross sections away from the peak, aren't checked.", "On 240 measured photoelectron bands up to 20 eV, of 50 small closed-shell molecules with no metal (matched in order), G₀W₀ is off by a mean of 0.24 eV (1.6%) and at most 1.0 eV, which passes the limit of 3% that was set beforehand. On 58 measured first bands of closed shells, many with heavy atoms, G₀W₀ is off by a mean of 0.15 eV (1.3%) and at most 0.5 eV, which passes the limit of 3% that was set beforehand. Radicals' aren't checked.", "On 16 measured polarisabilities (of hydrides, halides, three metallocenes and OsO4), ωB97M-V is off by a mean of 0.31 Å³ (3.6%), which passes the limit of 6% that was set beforehand, as do its trends. It had no case like this one, so this counts as unchecked."], "vertical_ionisation_energy_eV": {"ωB97M-V": 8.1, "PBE0-D3(BJ)": 7.99, "r²SCAN-D4": 7.92, "B2GP-PLYP-D3(BJ)": 8.02, "CCSD(T)": 8.09}, "Hartree–Fock_orbitals_[binding_eV,kinetic_eV,electrons]": [[8.1, 14.1, 2, "moved to the ionisation energy"], [9.8, 43.5, 2], [11.1, 40.2, 2], [11.7, 27.0, 2], [13.7, 31.9, 2], [14.8, 29.5, 2], [15.7, 32.3, 4], [16.2, 25.9, 2], [17.2, 32.8, 2], [17.6, 31.6, 2], [21.1, 23.4, 2], [24.2, 38.3, 2], [24.8, 33.3, 2], [31.7, 46.1, 4], [306.2, 436.0, 4], [423.2, 601.9, 4]], "BEB_cross_section_Å²": {"10 eV": 0.683, "12 eV": 1.66, "15 eV": 3.37, "20 eV": 6.57, "30 eV": 11.1, "50 eV": 14.7, "70 eV": 15.2, "100 eV": 14.6, "200 eV": 11.3, "500 eV": 6.55, "1000 eV": 3.94}, "its_peak": {"eV": 69, "Å²": 15.2}, "BEB_rate_coefficient_for_Maxwellian_electrons_m³_per_s": {"kT = 2 eV": {"value": 8.6e-16, "with_the_methods'_highest_and_lowest_ionisation_energies": [8.6e-16, 9.4e-16]}, "kT = 3 eV": {"value": 5.1e-15, "with_the_methods'_highest_and_lowest_ionisation_energies": [5.1e-15, 5.5e-15]}, "kT = 5 eV": {"value": 2.7e-14, "with_the_methods'_highest_and_lowest_ionisation_energies": [2.7e-14, 2.8e-14]}, "kT = 10 eV": {"value": 1.2e-13, "with_the_methods'_highest_and_lowest_ionisation_energies": [1.2e-13, 1.2e-13]}}, "on_G₀W₀'s_levels": {"G₀W₀_levels_[binding_eV,kinetic_eV,electrons,make-up]": [[8.0, 14.7, 2, "95% Te 5p"], [8.8, 44.8, 2, "84% N 2p"], [9.9, 42.1, 2, "71% N 2p"], [11.2, 27.6, 2, "39% Te 5p, 29% N 2p"], [12.9, 32.2, 2, "32% C 2p, 32% H 1s"], [14.0, 30.3, 2, "46% C 2p, 31% H 1s"], [14.5, 29.9, 2, "51% C 2p, 27% H 1s"], [14.6, 36.1, 2, "40% N 2p, 35% C 2p"], [15.1, 25.6, 2, "49% C 2p, 27% H 1s"], [16.1, 32.9, 4, "40% N 2p, 29% C 2p"], [19.2, 26.2, 2, "37% Te 5s, 29% N 2p"], [21.6, 39.5, 2, "34% H 1s, 32% C 2s"], [22.0, 31.8, 2, "31% C 2s, 25% H 1s"], [27.1, 46.4, 4, "50% N 2s"], [280.1, 435.5, 4, "99% C 1s", "DFT's"], [392.0, 601.4, 4, "100% N 1s", "DFT's"]], "BEB_cross_section_Å²": {"8 eV": 0.00367, "10 eV": 0.9, "12 eV": 2.15, "15 eV": 4.16, "20 eV": 7.92, "30 eV": 13.0, "50 eV": 16.7, "70 eV": 17.1, "100 eV": 16.3, "200 eV": 12.6, "500 eV": 7.21, "1000 eV": 4.33}, "its_peak": {"eV": 66, "Å²": 17.2}, "BEB_rate_coefficient_for_Maxwellian_electrons_m³_per_s": {"kT = 2 eV": 1.1e-15, "kT = 3 eV": 6.4e-15, "kT = 5 eV": 3.2e-14, "kT = 10 eV": 1.4e-13}, "agreement": "Its first level, at 7.99 eV, is 1% below ωB97M-V's vertical ionisation energy without its spin–orbit shift. Its peak is 13% above that on Hartree–Fock's levels, and its rate at kT = 3 eV is 25% above theirs."}, "in_ωB97M-V": {"dipole_moment_D": 1.82, "mean_polarisability_Å³": 12.6}, "atoms_in_ωB97X-D3(BJ)_Å": "Te 0.000 0.000 0.000; C 1.767 0.331 2.414; N 1.734 0.107 0.975; H 0.990 -0.286 2.890; H 1.591 1.382 2.709; H 2.742 0.019 2.825; H 2.452 0.613 0.475; C -1.224 2.383 1.372; N -0.785 1.828 0.099; H -1.749 1.602 1.943; H -0.400 2.765 2.003; H -1.935 3.210 1.202; H -0.321 2.503 -0.491", "run_times": ["ωB97X-D3(BJ) relaxations of a neutral species, with its vibrations, and its single points in four functionals and with spin–orbit coupling, and its ions at that structure, its Hartree–Fock orbitals and its dipole in small fields, in PySCF (13 atoms): 402 s on 8 vCPUs (AMD EPYC).", "ωB97X-D3(BJ) single points of a neutral and its cation, with the neutral's Hartree–Fock orbitals and G0W0 levels, in PySCF (13 atoms): 44 s on 4 vCPUs (Intel Xeon)."]}